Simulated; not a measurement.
{"formula": "YRu4Si2", "space_group": "P4_2/mnm", "property": "Bader charges", "method": {"name": "r²SCAN, with Bader's analysis of the density", "program": "our DFT code", "known_error": "In our tests on over 100 crystals, our DFT code's and VASP's mean charges of an element differed by 0.01 e in the median, and by about 0.3 e at most, in perchlorates, where our DFT code's match a calculation with all the electrons."}, "notes": ["A Bader charge is not an oxidation state: in a salt it's usually smaller, and in an alloy it also counts how the atoms share the space.", "Our own script averages the atoms' charges, and gives any maximum of the density on a bond between two like atoms of a non-metal or metalloid to those atoms.", "Electrons between the atoms, as in an electride, count as an atom's unless the density has a maximum there."], "values": {"mean_charges_e": {"Y": 1.74, "Ru": -0.51, "Si": 0.15}, "mean_basin_volumes_Å3": {"Y": 14.2, "Ru": 16.7, "Si": 13.2}}, "structure": {"cell": {"a": 7.469, "c": 3.844}, "sites": [["Y", "2a", 0, 0, 0], ["Ru", "8i", 0.1591, 0.5786, 0], ["Si", "4f", 0.2816, 0.2816, 0]], "relaxed_in": "r²SCAN", "starting_structure": "a calculated one from the Alexandria database"}, "ground_state": {"method": "r²SCAN", "program": "our DFT code", "energy_above_hull_meV_per_atom": 53, "magnetic_order": "none"}, "run_times": {"this_property": ["Our DFT code, r²SCAN single point with Bader charges (14 atoms, 400 k-points): 30 s on 4 vCPUs (AMD EPYC)."]}}